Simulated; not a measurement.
{"material": "amorphous Ta₀.₈Zr₀.₂O₂.₄ on SiGe₃", "family": "amorphous insulators on silicon, germanium and other cubic channels", "design": {"channel": "SiGe3", "host": "Ta", "guest": "Zr", "share": 0.2, "nitrogen": 0}, "what": "one periodic stack of amorphous Ta₀.₈Zr₀.₂O₂.₄ and SiGe₃(001), with two interfaces", "formula": "Ta28Zr7Ge64O100Si24", "method": "A stack is periodic, with two abrupt interfaces on SiGe₃(001), and has no native oxide, interlayer, hydrogen or fixed charge. The insulator has just enough extra anions to take the electrons of the faces' cut bonds. The channel is an unstrained, ordered cell of eight atoms, and not a random alloy. The insulator was melted and quenched between the faces by the learned potential PET-MAD, with every mass set to 25 u, under restraints that keep the channel whole, its back bonds free of anions, the anions apart and the film unpolarised. Then r²SCAN relaxed it for up to about eight steps at one k-point, with the channel's inner planes held, and lined up the two sides by the potentials at their atoms. The insulator's edges are medians over 6 cells of the glass alone, which PET-MAD quenched and r²SCAN relaxed. They are from PBE0 with 1/ε∞ of exact exchange, in one snapshot of PET-MAD's zero-point and 300 K vibrations. The channel's edges are HSE06's at r²SCAN's lattice, with the valence edge raised as spin–orbit coupling raises r²SCAN's. The code is our DFT code, but for the channel's lattice and spin–orbit shift and the glass's ε∞, which are VASP's.", "check_against_measurements": {"summary": "This method failed its check, against internal photoemission from one group on 12 channels and photoemission from seven groups on silicon. Between channels, a change in the insulator's conduction edge over the channel's valence edge was 0.68 eV off (root mean square), where 0.5 was allowed and predicting no change gives 0.70. A change of insulator was 0.69 eV off for electrons, against 0.64, and 0.87 for holes, against 0.92. Without silica, both were about twice as far off as predicting no change. Against internal photoemission, the conduction edges of insulators other than silica lay 0.5 eV too low on silicon, on average, and 0.5 eV too high on germanium. Barriers for holes were 0.7 eV too high on average, and Al₂O₃'s and HfO₂'s on silicon 0.9 to 2.3 eV too high. Nine of the alloy channels weren't compared, SiGe among them. The channel's gap, which the barrier for electrons subtracts, is unchecked, as are the density, the permittivity and the bonds.", "properties": {}}, "caveats": ["The potential feels no long-range field, and it sets where the ions near the interface end up, and so the interface's dipole. Melting eight pairs again in r²SCAN moved their mean barriers by up to 0.7 eV, and the standard errors leave that out.", "A stack has a gap if r²SCAN gives it over 0.3 eV at its one k-point. The others are averaged in, and the mean is unsound if they are the majority.", "By our own rule, a cell is partly crystallised if its cations' strongest Bragg peak is over half a perfect crystal's. Glassy ones have 0.15 to 0.4 of it, and some lie between.", "The hybrid's gaps of these glasses can miss those of real films by about 2 eV either way. Silica's is 9.9 eV against a measured 8.9 (Afanas'ev and Stesmans, 2000)."], "this_stack": {"electron_barrier_ev": 0.686, "hole_barrier_ev": 4.059, "r2scan_gap_at_one_k_point_ev": 0.057}, "mean_of_all_stacks": {"electron_barrier_ev": 1.253, "hole_barrier_ev": 3.492, "percent_with_a_gap": 80.0}, "partly_crystallised": false, "strongest_bragg_peak_of_the_cations": 0.217, "mean_atom_of_the_channel_faces": {"bonds_to_insulator_anions": 2.062, "bonds_to_insulator_cations": 0.0, "bonds_along_the_face": 0.0, "share_with_under_four_bonds": 0.062}, "largest_force_left_ev_angstrom": 0.661, "quench_ps": 13.8, "structure_from_learned_potential": {"lattice_angstrom": [[11.229, 0.0, 0.0], [0.0, 11.229, 0.0], [0.0, 0.0, 33.407]], "sites_fractional": [["Ge", 0.0167, 0.0254, 0.4143], ["Ge", 0.2323, 0.2278, 0.4193], ["Ge", 0.9801, 0.4815, 0.42], ["Ge", 0.2741, 0.783, 0.4172], ["Ge", 0.5026, 0.9744, 0.4199], ["Ge", 0.7816, 0.2581, 0.4187], ["Ge", 0.5333, 0.5184, 0.4146], ["Ge", 0.7272, 0.7431, 0.4184], ["Ge", 0.3826, 0.12, 0.3803], ["Ge", 0.3741, 0.6238, 0.3788], ["Ge", 0.8803, 0.1293, 0.3713], ["Ge", 0.8729, 0.6274, 0.3792], ["Si", 0.1295, 0.3787, 0.3794], ["Si", 0.1306, 0.8842, 0.3759], ["Si", 0.6393, 0.3717, 0.3771], ["Si", 0.6262, 0.8734, 0.3726], ["Si", 0.2548, 0.0039, 0.3361], ["Si", 0.2495, 0.5001, 0.3377], ["Si", 0.7505, 0.0004, 0.3351], ["Si", 0.7531, 0.5009, 0.3363], ["Ge", 0.0085, 0.2591, 0.3347], ["Ge", 0.003, 0.7525, 0.3378], ["Ge", 0.5034, 0.252, 0.3381], ["Ge", 0.4978, 0.7481, 0.3351], ["Ge", 0.1264, 0.1236, 0.2941], ["Ge", 0.3736, 0.3764, 0.2941], ["Ge", 0.1264, 0.6236, 0.2941], ["Ge", 0.3736, 0.8764, 0.2941], ["Ge", 0.6264, 0.1236, 0.2941], ["Ge", 0.8736, 0.3764, 0.2941], ["Ge", 0.6264, 0.6236, 0.2941], ["Ge", 0.8736, 0.8764, 0.2941], ["Ge", 0.0014, 0.9986, 0.2512], ["Ge", 0.2486, 0.2514, 0.2512], ["Ge", 0.0014, 0.4986, 0.2512], ["Ge", 0.2486, 0.7514, 0.2512], ["Ge", 0.5014, 0.9986, 0.2512], ["Ge", 0.7486, 0.2514, 0.2512], ["Ge", 0.5014, 0.4986, 0.2512], ["Ge", 0.7486, 0.7514, 0.2512], ["Ge", 0.3736, 0.1236, 0.2091], ["Ge", 0.3736, 0.6236, 0.2091], ["Ge", 0.8736, 0.1236, 0.2091], ["Ge", 0.8736, 0.6236, 0.2091], ["Si", 0.1264, 0.3764, 0.2091], ["Si", 0.1264, 0.8764, 0.2091], ["Si", 0.6264, 0.3764, 0.2091], ["Si", 0.6264, 0.8764, 0.2091], ["Si", 0.2486, 0.9986, 0.1681], ["Si", 0.2486, 0.4986, 0.1681], ["Si", 0.7486, 0.9986, 0.1681], ["Si", 0.7486, 0.4986, 0.1681], ["Ge", 0.0014, 0.2514, 0.1681], ["Ge", 0.0014, 0.7514, 0.1681], ["Ge", 0.5014, 0.2514, 0.1681], ["Ge", 0.5014, 0.7514, 0.1681], ["Ge", 0.1264, 0.1236, 0.126], ["Ge", 0.3736, 0.3764, 0.126], ["Ge", 0.1264, 0.6236, 0.126], ["Ge", 0.3736, 0.8764, 0.126], ["Ge", 0.6264, 0.1236, 0.126], ["Ge", 0.8736, 0.3764, 0.126], ["Ge", 0.6264, 0.6236, 0.126], ["Ge", 0.8736, 0.8764, 0.126], ["Ge", 0.0035, 0.9991, 0.0798], ["Ge", 0.2452, 0.253, 0.0804], ["Ge", 0.9947, 0.504, 0.0818], ["Ge", 0.244, 0.7554, 0.0809], ["Ge", 0.5028, 0.9991, 0.0828], ["Ge", 0.7455, 0.2543, 0.0863], ["Ge", 0.509, 0.4931, 0.0837], ["Ge", 0.7501, 0.7528, 0.0801], ["Ge", 0.3784, 0.1242, 0.0405], ["Ge", 0.386, 0.6267, 0.0439], ["Ge", 0.8635, 0.1297, 0.0441], ["Ge", 0.8661, 0.6217, 0.0352], ["Si", 0.114, 0.3807, 0.0391], ["Si", 0.1353, 0.8864, 0.0338], ["Si", 0.6515, 0.3905, 0.0429], ["Si", 0.6393, 0.8928, 0.0388], ["Si", 0.2817, 0.9959, 0.9932], ["Si", 0.2019, 0.501, 0.9904], ["Si", 0.7328, 0.0415, 0.9972], ["Si", 0.7656, 0.4966, 0.9842], ["Ge", 0.9547, 0.2808, 0.0028], ["Ge", 0.0229, 0.7317, 0.9967], ["Ge", 0.5364, 0.242, 0.0092], ["Ge", 0.4951, 0.7751, 0.0051], ["O", 0.8001, 0.8474, 0.8154], ["Ta", 0.04, 0.6966, 0.5926], ["O", 0.1691, 0.4949, 0.7384], ["O", 0.2909, 0.2724, 0.467], ["O", 0.0238, 0.8926, 0.8081], ["O", 0.5494, 0.0172, 0.6511], ["Ta", 0.9389, 0.7429, 0.797], ["Ta", 0.2126, 0.654, 0.7434], ["O", 0.4005, 0.8003, 0.649], ["O", 0.9918, 0.1925, 0.9597], ["O", 0.6124, 0.5542, 0.7618], ["O", 0.2392, 0.1164, 0.6112], ["O", 0.2446, 0.8223, 0.773], ["O", 0.7992, 0.4326, 0.6424], ["Ta", 0.4228, 0.8141, 0.7772], ["O", 0.3946, 0.9525, 0.8081], ["Ta", 0.6339, 0.4101, 0.642], ["O", 0.5186, 0.7246, 0.9543], ["O", 0.4661, 0.3061, 0.9656], ["O", 0.7548, 0.7482, 0.8954], ["O", 0.9135, 0.8088, 0.5891], ["Ta", 0.9084, 0.6674, 0.9066], ["Ta", 0.8945, 0.9748, 0.587], ["O", 0.4449, 0.5116, 0.9065], ["O", 0.2512, 0.0591, 0.8536], ["O", 0.3355, 0.2496, 0.8955], ["O", 0.445, 0.1806, 0.8119], ["O", 0.628, 0.3621, 0.8185], ["O", 0.4268, 0.388, 0.7437], ["O", 0.5899, 0.0016, 0.4614], ["O", 0.7928, 0.0812, 0.6165], ["O", 0.9551, 0.7044, 0.8539], ["O", 0.8453, 0.0465, 0.7604], ["O", 0.9972, 0.5145, 0.8987], ["Ta", 0.1999, 0.1311, 0.9005], ["O", 0.6085, 0.2118, 0.7488], ["Ta", 0.7673, 0.2144, 0.7569], ["O", 0.1096, 0.6021, 0.6372], ["O", 0.5641, 0.7662, 0.8006], ["O", 0.0336, 0.1073, 0.8176], ["Ta", 0.3752, 0.4387, 0.5884], ["O", 0.0486, 0.0239, 0.5826], ["Ta", 0.2744, 0.6926, 0.6496], ["O", 0.6281, 0.1329, 0.983], ["O", 0.0619, 0.3591, 0.6471], ["O", 0.7869, 0.1758, 0.8155], ["O", 0.203, 0.7437, 0.4638], ["O", 0.0961, 0.1386, 0.6695], ["Ta", 0.4752, 0.0654, 0.8515], ["O", 0.3776, 0.6405, 0.7683], ["O", 0.9821, 0.9457, 0.6539], ["O", 0.4267, 0.3614, 0.5389], ["O", 0.8223, 0.9917, 0.5381], ["O", 0.4398, 0.0602, 0.7226], ["Zr", 0.4172, 0.2072, 0.7538], ["O", 0.9125, 0.7948, 0.7421], ["O", 0.3771, 0.8857, 0.9777], ["Ta", 0.4114, 0.8294, 0.919], ["Ta", 0.1341, 0.1741, 0.725], ["Ta", 0.9132, 0.0988, 0.9202], ["O", 0.6275, 0.6291, 0.434], ["O", 0.0807, 0.0134, 0.7387], ["Ta", 0.4319, 0.9441, 0.6821], ["O", 0.3385, 0.5364, 0.0014], ["O", 0.76, 0.1672, 0.4598], ["Zr", 0.2264, 0.2709, 0.6397], ["Zr", 0.9985, 0.4634, 0.7599], ["O", 0.2757, 0.7754, 0.9022], ["Ta", 0.9659, 0.488, 0.6498], ["Ta", 0.6617, 0.7969, 0.8475], ["O", 0.3852, 0.8782, 0.4359], ["O", 0.3955, 0.3519, 0.636], ["O", 0.026, 0.2863, 0.7417], ["Ta", 0.4751, 0.5325, 0.7291], ["O", 0.7541, 0.9555, 0.6884], ["O", 0.8519, 0.3799, 0.9771], ["O", 0.2445, 0.1393, 0.77], ["Ta", 0.1413, 0.9975, 0.6353], ["Zr", 0.9192, 0.9432, 0.7132], ["Zr", 0.6118, 0.5884, 0.9171], ["O", 0.2465, 0.0732, 0.9531], ["Ta", 0.717, 0.4995, 0.8029], ["O", 0.9288, 0.5749, 0.5989], ["O", 0.4727, 0.8307, 0.7245], ["O", 0.2799, 0.5285, 0.5268], ["O", 0.0232, 0.5466, 0.4672], ["O", 0.8001, 0.1851, 0.7003], ["O", 0.5231, 0.7544, 0.8816], ["O", 0.0773, 0.6533, 0.7792], ["O", 0.8295, 0.4145, 0.8449], ["O", 0.2535, 0.5081, 0.4541], ["O", 0.1236, 0.6166, 0.98], ["O", 0.346, 0.5987, 0.6947], ["Ta", 0.164, 0.6048, 0.4908], ["O", 0.4219, 0.9886, 0.9], ["O", 0.8777, 0.373, 0.4361], ["O", 0.7577, 0.8201, 0.4618], ["O", 0.1714, 0.7371, 0.6979], ["O", 0.8463, 0.0179, 0.8727], ["O", 0.0939, 0.6743, 0.5411], ["O", 0.8009, 0.5712, 0.9392], ["O", 0.2743, 0.2463, 0.703], ["O", 0.8621, 0.5861, 0.7861], ["O", 0.6512, 0.4091, 0.8996], ["O", 0.5723, 0.5065, 0.6834], ["O", 0.9792, 0.7641, 0.944], ["O", 0.0484, 0.4134, 0.8189], ["O", 0.4908, 0.447, 0.4602], ["Ta", 0.7031, 0.0956, 0.6629], ["O", 0.3355, 0.5962, 0.6082], ["Ta", 0.8914, 0.0283, 0.8186], ["O", 0.2688, 0.9721, 0.673], ["O", 0.2239, 0.422, 0.949], ["O", 0.1228, 0.1257, 0.435], ["O", 0.6207, 0.247, 0.6491], ["O", 0.166, 0.8151, 0.6176], ["Ta", 0.3739, 0.3787, 0.9286], ["Ta", 0.7012, 0.2939, 0.8657], ["Ta", 0.3567, 0.41, 0.49], ["O", 0.5886, 0.1718, 0.8756], ["O", 0.5647, 0.462, 0.596], ["O", 0.8601, 0.2467, 0.8923], ["O", 0.6242, 0.5182, 0.9724], ["O", 0.0591, 0.0304, 0.906], ["O", 0.6035, 0.9575, 0.8448], ["O", 0.0997, 0.2615, 0.8868], ["Ta", 0.985, 0.3785, 0.8679], ["O", 0.8131, 0.377, 0.7627], ["O", 0.9301, 0.9794, 0.454], ["O", 0.951, 0.5265, 0.7032], ["Zr", 0.1802, 0.9912, 0.7988], ["Zr", 0.7672, 0.9942, 0.4783], ["O", 0.6748, 0.6091, 0.8434], ["O", 0.2256, 0.37, 0.5883], ["O", 0.8124, 0.0144, 0.9561]]}, "structure_after_r2scan": {"lattice_angstrom": [[11.229, 0.0, 0.0], [0.0, 11.229, 0.0], [0.0, 0.0, 33.407]], "sites_fractional": [["Ge", 0.0154, 0.0245, 0.4161], ["Ge", 0.2305, 0.2216, 0.4169], ["Ge", 0.9782, 0.4774, 0.4194], ["Ge", 0.2747, 0.7801, 0.418], ["Ge", 0.4975, 0.9713, 0.4191], ["Ge", 0.7804, 0.2598, 0.4187], ["Ge", 0.5356, 0.5189, 0.416], ["Ge", 0.7252, 0.7413, 0.4178], ["Ge", 0.3811, 0.1166, 0.3792], ["Ge", 0.3737, 0.6203, 0.3802], ["Ge", 0.879, 0.1269, 0.3724], ["Ge", 0.8725, 0.6258, 0.3798], ["Si", 0.1293, 0.3768, 0.3797], ["Si", 0.1291, 0.8818, 0.3779], ["Si", 0.6384, 0.3727, 0.3779], ["Si", 0.6246, 0.8717, 0.3727], ["Si", 0.2523, 0.0004, 0.3359], ["Si", 0.249, 0.4989, 0.3374], ["Si", 0.7494, 0.9994, 0.335], ["Si", 0.7525, 0.5004, 0.3361], ["Ge", 0.0069, 0.2571, 0.3348], ["Ge", 0.0028, 0.7518, 0.3377], ["Ge", 0.5032, 0.2519, 0.3377], ["Ge", 0.4965, 0.7465, 0.335], ["Ge", 0.1264, 0.1236, 0.2941], ["Ge", 0.3736, 0.3764, 0.2941], ["Ge", 0.1264, 0.6236, 0.2941], ["Ge", 0.3736, 0.8764, 0.2941], ["Ge", 0.6264, 0.1236, 0.2941], ["Ge", 0.8736, 0.3764, 0.2941], ["Ge", 0.6264, 0.6236, 0.2941], ["Ge", 0.8736, 0.8764, 0.2941], ["Ge", 0.0014, 0.9986, 0.2512], ["Ge", 0.2486, 0.2514, 0.2512], ["Ge", 0.0014, 0.4986, 0.2512], ["Ge", 0.2486, 0.7514, 0.2512], ["Ge", 0.5014, 0.9986, 0.2512], ["Ge", 0.7486, 0.2514, 0.2512], ["Ge", 0.5014, 0.4986, 0.2512], ["Ge", 0.7486, 0.7514, 0.2512], ["Ge", 0.3736, 0.1236, 0.2091], ["Ge", 0.3736, 0.6236, 0.2091], ["Ge", 0.8736, 0.1236, 0.2091], ["Ge", 0.8736, 0.6236, 0.2091], ["Si", 0.1264, 0.3764, 0.2091], ["Si", 0.1264, 0.8764, 0.2091], ["Si", 0.6264, 0.3764, 0.2091], ["Si", 0.6264, 0.8764, 0.2091], ["Si", 0.2486, 0.9986, 0.1681], ["Si", 0.2486, 0.4986, 0.1681], ["Si", 0.7486, 0.9986, 0.1681], ["Si", 0.7486, 0.4986, 0.1681], ["Ge", 0.0014, 0.2514, 0.1681], ["Ge", 0.0014, 0.7514, 0.1681], ["Ge", 0.5014, 0.2514, 0.1681], ["Ge", 0.5014, 0.7514, 0.1681], ["Ge", 0.1264, 0.1236, 0.126], ["Ge", 0.3736, 0.3764, 0.126], ["Ge", 0.1264, 0.6236, 0.126], ["Ge", 0.3736, 0.8764, 0.126], ["Ge", 0.6264, 0.1236, 0.126], ["Ge", 0.8736, 0.3764, 0.126], ["Ge", 0.6264, 0.6236, 0.126], ["Ge", 0.8736, 0.8764, 0.126], ["Ge", 0.003, 0.9971, 0.0807], ["Ge", 0.2433, 0.253, 0.0816], ["Ge", 0.9917, 0.5054, 0.0823], ["Ge", 0.2429, 0.7555, 0.0802], ["Ge", 0.501, 0.999, 0.0824], ["Ge", 0.7452, 0.2533, 0.0867], ["Ge", 0.5052, 0.4932, 0.0851], ["Ge", 0.7489, 0.7561, 0.0814], ["Ge", 0.369, 0.1218, 0.0405], ["Ge", 0.3868, 0.6264, 0.0452], ["Ge", 0.8627, 0.1253, 0.0452], ["Ge", 0.8595, 0.6229, 0.0368], ["Si", 0.1095, 0.3771, 0.0407], ["Si", 0.1298, 0.8862, 0.0328], ["Si", 0.6417, 0.3864, 0.0441], ["Si", 0.6345, 0.8864, 0.0387], ["Si", 0.2643, 0.0062, 0.9916], ["Si", 0.1973, 0.499, 0.9931], ["Si", 0.7262, 0.0391, 0.0], ["Si", 0.7518, 0.493, 0.9913], ["Ge", 0.948, 0.279, 0.0045], ["Ge", 0.0148, 0.7284, 0.9977], ["Ge", 0.5258, 0.24, 0.0103], ["Ge", 0.5079, 0.7589, 0.0101], ["O", 0.7758, 0.8382, 0.8165], ["Ta", 0.0139, 0.6835, 0.5902], ["O", 0.1396, 0.4889, 0.7373], ["O", 0.3019, 0.262, 0.4633], ["O", 0.9944, 0.8842, 0.8084], ["O", 0.5203, 0.0052, 0.648], ["Ta", 0.913, 0.732, 0.7974], ["Ta", 0.1854, 0.6488, 0.7423], ["O", 0.3694, 0.7919, 0.6479], ["O", 0.968, 0.1962, 0.9588], ["O", 0.5835, 0.5433, 0.7589], ["O", 0.2184, 0.1025, 0.6118], ["O", 0.2172, 0.8174, 0.773], ["O", 0.7642, 0.4251, 0.641], ["Ta", 0.3947, 0.8112, 0.7752], ["O", 0.3748, 0.9497, 0.8059], ["Ta", 0.5985, 0.4002, 0.6391], ["O", 0.502, 0.7277, 0.9564], ["O", 0.4564, 0.2998, 0.9653], ["O", 0.7298, 0.7223, 0.8961], ["O", 0.8901, 0.7993, 0.5864], ["Ta", 0.8887, 0.6535, 0.9081], ["Ta", 0.8694, 0.9652, 0.5852], ["O", 0.4343, 0.5054, 0.9091], ["O", 0.2083, 0.0479, 0.8511], ["O", 0.3146, 0.245, 0.8943], ["O", 0.4165, 0.1736, 0.8113], ["O", 0.5988, 0.3605, 0.8201], ["O", 0.392, 0.3803, 0.7461], ["O", 0.5834, 0.0032, 0.4608], ["O", 0.7656, 0.0676, 0.6157], ["O", 0.9285, 0.691, 0.8537], ["O", 0.8098, 0.0335, 0.7603], ["O", 0.9732, 0.5003, 0.8982], ["Ta", 0.1808, 0.1274, 0.8988], ["O", 0.578, 0.2007, 0.7498], ["Ta", 0.7371, 0.2009, 0.7558], ["O", 0.0755, 0.5959, 0.6374], ["O", 0.5319, 0.7614, 0.8005], ["O", 0.9982, 0.0996, 0.8156], ["Ta", 0.3452, 0.4296, 0.5831], ["O", 0.0229, 0.0174, 0.5824], ["Ta", 0.2445, 0.683, 0.6482], ["O", 0.6244, 0.1337, 0.9863], ["O", 0.0307, 0.3498, 0.6449], ["O", 0.7549, 0.1658, 0.8149], ["O", 0.2076, 0.735, 0.4656], ["O", 0.0655, 0.1298, 0.6665], ["Ta", 0.4617, 0.0563, 0.8494], ["O", 0.3501, 0.635, 0.7661], ["O", 0.9554, 0.935, 0.6538], ["O", 0.4081, 0.3368, 0.539], ["O", 0.8002, 0.9895, 0.5371], ["O", 0.41, 0.0587, 0.7187], ["Zr", 0.3856, 0.1989, 0.7537], ["O", 0.8821, 0.7875, 0.7428], ["O", 0.3513, 0.9081, 0.971], ["Ta", 0.3895, 0.8271, 0.9213], ["Ta", 0.1031, 0.1669, 0.7215], ["Ta", 0.8957, 0.0955, 0.9209], ["O", 0.6241, 0.6321, 0.4366], ["O", 0.0446, 0.0086, 0.7371], ["Ta", 0.4018, 0.9372, 0.6799], ["O", 0.3326, 0.5367, 0.0039], ["O", 0.7515, 0.1714, 0.4601], ["Zr", 0.1985, 0.2622, 0.6362], ["Zr", 0.9723, 0.4551, 0.7574], ["O", 0.2583, 0.7566, 0.9084], ["Ta", 0.9325, 0.4768, 0.6473], ["Ta", 0.6343, 0.7785, 0.8466], ["O", 0.385, 0.8733, 0.438], ["O", 0.3641, 0.3444, 0.6328], ["O", 0.9955, 0.2781, 0.7396], ["Ta", 0.442, 0.5214, 0.7281], ["O", 0.7205, 0.946, 0.6879], ["O", 0.8424, 0.3797, 0.9826], ["O", 0.2127, 0.1314, 0.767], ["Ta", 0.1137, 0.9851, 0.6339], ["Zr", 0.8853, 0.9331, 0.7123], ["Zr", 0.598, 0.5855, 0.9231], ["O", 0.2203, 0.0932, 0.9548], ["Ta", 0.691, 0.4872, 0.7982], ["O", 0.9005, 0.5637, 0.5965], ["O", 0.4482, 0.8301, 0.7227], ["O", 0.2828, 0.5165, 0.5277], ["O", 0.0246, 0.5444, 0.4664], ["O", 0.768, 0.1714, 0.6993], ["O", 0.5062, 0.7527, 0.8832], ["O", 0.0533, 0.6485, 0.7794], ["O", 0.8064, 0.4051, 0.8419], ["O", 0.2529, 0.4961, 0.4553], ["O", 0.1142, 0.611, 0.983], ["O", 0.3135, 0.59, 0.6932], ["Ta", 0.1639, 0.5965, 0.4908], ["O", 0.3881, 0.9839, 0.8942], ["O", 0.88, 0.3692, 0.4383], ["O", 0.759, 0.8232, 0.4602], ["O", 0.1421, 0.7319, 0.6972], ["O", 0.8253, 0.0122, 0.8737], ["O", 0.0854, 0.6533, 0.5419], ["O", 0.7882, 0.5659, 0.9449], ["O", 0.242, 0.2419, 0.7004], ["O", 0.839, 0.5751, 0.7835], ["O", 0.6405, 0.4065, 0.9015], ["O", 0.5373, 0.488, 0.6822], ["O", 0.9631, 0.7507, 0.9448], ["O", 0.0258, 0.4059, 0.8163], ["O", 0.4969, 0.4455, 0.4626], ["Ta", 0.6714, 0.0847, 0.6604], ["O", 0.3014, 0.5855, 0.6075], ["Ta", 0.8577, 0.0165, 0.8188], ["O", 0.2353, 0.9601, 0.6741], ["O", 0.2175, 0.4166, 0.9524], ["O", 0.1197, 0.1276, 0.4365], ["O", 0.5909, 0.2366, 0.6477], ["O", 0.1368, 0.8056, 0.6163], ["Ta", 0.3613, 0.3706, 0.9285], ["Ta", 0.6791, 0.2912, 0.8658], ["Ta", 0.36, 0.3977, 0.4882], ["O", 0.5674, 0.1677, 0.876], ["O", 0.5297, 0.4603, 0.594], ["O", 0.839, 0.2413, 0.8907], ["O", 0.6099, 0.5216, 0.9777], ["O", 0.0403, 0.025, 0.9091], ["O", 0.5875, 0.9503, 0.843], ["O", 0.0767, 0.2536, 0.8853], ["Ta", 0.9611, 0.3688, 0.865], ["O", 0.7823, 0.3646, 0.7613], ["O", 0.9296, 0.987, 0.4573], ["O", 0.9201, 0.5153, 0.7009], ["Zr", 0.145, 0.9864, 0.7972], ["Zr", 0.7601, 0.9972, 0.4763], ["O", 0.6564, 0.6063, 0.8362], ["O", 0.1951, 0.3579, 0.5847], ["O", 0.8009, 0.0092, 0.9583]]}, "definitions": "The barrier for holes is the channel's valence edge less the insulator's, and that for electrons is the insulator's conduction edge less the channel's. By our own rule, the glass's valence edge passes over one filled level for every 20 anions, which in oxides usually puts it 0.2 to 0.7 eV under the highest, and with nitrogen can put it further. Its conduction edge passes over up to as many empty levels that are spread over fewer than ten atoms.", "run_times": ["r²SCAN and HSE06 on the channel's crystal in our DFT code (8 atoms): 227 s on 16 vCPUs (AMD EPYC).", "melt, quench and vibrations of the glass with PET-MAD, 6 runs (102 atoms): 1,715 to 2,335 s each on 4 vCPUs (AMD EPYC).", "r²SCAN relaxation of the glass in our DFT code, 6 runs (102 atoms): 155 to 706 s each on 16 vCPUs (AMD EPYC, Intel Xeon).", "levels of the glass in our DFT code, once with HSE06 and twice with dielectric-dependent PBE0, 6 runs (102 atoms): 249 to 494 s each on 16 vCPUs (AMD EPYC, Intel Xeon).", "melt and quench of the insulator on the channel with PET-MAD, 10 runs (223 atoms): 534 to 1,314 s each on 16 vCPUs (AMD EPYC, Intel Xeon).", "r²SCAN relaxation of the stack in our DFT code, 10 runs (223 atoms): 188 to 430 s each on 16 vCPUs (AMD EPYC, Intel Xeon)."]}